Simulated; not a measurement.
{"formula": "AgIn0.5Al0.5Te2", "space_group": "I-42d", "property": "random alloy", "of": {"alloy": "AgIn1-xAlxTe2", "x": 0.5}, "method": {"name": "r²SCAN+rVV10 on a special quasirandom cell of 80 atoms, at 0 K and without the entropy of mixing; the gap is HSE06's without spin–orbit coupling, self-consistent on one k-point, plus what a dense mesh adds in the end members, and with degenerate band edges averaged", "program": "The DFT code, and icet 4.0 for the arrangement", "known_error": "In our tests on 14 alloys of tetrahedral semiconductors, the gap (with spin–orbit coupling, where that was calculated) was on average 0.2 eV narrower than the measured one (mostly at low temperature); outside the nitrides the bowing was on average 0.1 eV off, and usually too small; and six alloys' interaction parameters lay on average 0.03 eV from those fitted to phase diagrams, usually above."}, "notes": ["The gap with spin–orbit coupling is HSE06's, less the 0.17 eV that the coupling takes from the end members' gaps in r²SCAN+rVV10, in proportion.", "The distances are means over each shared site's 4 nearest atoms.", "The formation energy is relative to fcc Ag, fcc Al, fcc In and trigonal Te."], "caution": "Some of these results are doubtful; see the notes after them.", "structure": {"cell": {"a": 6.408, "c": 12.391}, "sites": [["Ag", "4a", 0, 0, 0], [{"In": 0.5, "Al": 0.5}, "4b", 0, 0, 0.5], ["Te", "8d", 0.2581, 0.25, 0.125]], "relaxed_in": "r²SCAN+rVV10", "starting_structure": "one between the relaxed AgInTe2 and AgAlTe2, both begun in the structure of AgInTe2, which is a measured one from the Crystallography Open Database"}, "values": {"band_gap_eV": 1.47, "band_gap_with_spin_orbit_eV": 1.3, "gap_type": "direct", "valence_top_at": "Γ", "conduction_bottom_at": "Γ", "bowing_at_this_x_eV": 0.34, "end_members_gaps_in_this_structure_eV": {"AgInTe2": 0.99, "AgAlTe2": 2.12}, "mixing_energy_meV_per_atom": 2.5, "interaction_parameter_eV_per_shared_site": 0.04, "formation_energy_eV_per_atom": -0.359, "density_g_per_cm3": 5.67, "volume_Å3_per_atom": 31.8, "volume_above_vegards_law_percent": -0.1, "mean_nearest_neighbour_distances_Å": {"In–Te": 2.8, "Al–Te": 2.63}}, "ground_state": {"method": "r²SCAN+rVV10", "program": "dft", "energy_above_hull_meV_per_atom": 3}, "notes_on_the_results": {"notes": ["The structure is the supercell's average, in AgInTe2's symmetry, and the atoms lie up to 0.18 Å from its sites. A learned potential took the relaxation's first steps, and DFT finished it.", "Another structure of this formula, one from OQMD in space group I-4, lies 2 meV per atom below the crystal, which counts as a tie, and has nearly the same volume."]}, "run_times": {"this_property": ["r²SCAN+rVV10 single point, 4 runs (8 atoms): from 6 s (32 k-points, spin-polarised) to 13 s (128 k-points) on 4 vCPUs, summing to 37 s.", "r²SCAN+rVV10 relaxation (8 atoms, 75 k-points, 4 steps): 10 s on 4 vCPUs (AMD EPYC 9R45).", "r²SCAN+rVV10 single point with band energies, 2 runs (8 atoms, 5×5×5 k-mesh): 11 s (bands at 3 k-points) and 65 s (bands at 61 k-points) on 4 vCPUs.", "r²SCAN+rVV10+SOC single point with band energies, 2 runs (8 atoms, 75 k-points): 10 s (bands at 9 k-points) and 49 s (with a search for the band edges over many further k-points) on 16 vCPUs.", "The learned potential PET-MAD, first guess at the structure, which DFT may not use (8 atoms): 14 s on 4 vCPUs (AMD EPYC).", "r²SCAN+rVV10 single point, 5 runs (8 atoms): from 10 s (36 k-points, spin-polarised) to 16 s (80 k-points) on 4 vCPUs (AMD EPYC), summing to 62 s.", "r²SCAN+rVV10 relaxation, 2 runs (8 atoms): 12 s (32 k-points, 4 steps) and 13 s (36 k-points, 5 steps) on 4 vCPUs (AMD EPYC).", "r²SCAN+rVV10 relaxation (80 atoms, 2×2×2 k-mesh, 5 steps): 1.9 min on 16 vCPUs (AMD EPYC).", "r²SCAN+rVV10 single point with band energies, 4 runs (8 atoms): from 7 s (10 k-points, bands at 4 k-points) to 17 s (36 k-points, bands at 49 k-points) on 4 vCPUs (AMD EPYC), summing to 40 s.", "r²SCAN+rVV10 single point with band energies (80 atoms, 1 k-point, bands at 1 k-point): 22 s on 16 vCPUs (AMD EPYC).", "The learned potential PET-MAD, relaxations of the shaken end members, with the choice of their supercell (80 atoms): 53 s on 4 vCPUs (AMD EPYC).", "HSE06 single point with band energies, 4 runs (8 atoms, bands at 4 k-points): from 21 s (10 k-points) to 31 s (75 k-points) on 16 vCPUs (AMD EPYC), summing to 1.8 min.", "icet and the learned potential PET-MAD, search for a special quasirandom structure, and its relaxation to start DFT from (80 atoms): 31 s on 4 vCPUs (AMD EPYC).", "r²SCAN+rVV10+SOC single point with band energies, 2 runs (8 atoms, 10 k-points, bands at 4 k-points): 20 to 26 s each on 4 vCPUs (AMD EPYC).", "HSE06 single point with unfolded bands (80 atoms, 1 k-point, bands at 1 k-point): 17 min on 32 vCPUs (AMD EPYC).", "Together these used 11 vCPU-hours.", "Of these, the runs added for a random alloy's supercell (methods run: r²SCAN+rVV10, a learned potential, HSE06, r²SCAN+rVV10+SOC) used 10 vCPU-hours.", "A calculation may also rest on runs that weren't added for it.", "Its runs, timed or not, include those on its pure end members."]}}